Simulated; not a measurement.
{"formula": "RbAlThS4", "space_group": "P2_1/m", "property": "relaxed structure and formation energy", "method": {"name": "r²SCAN+rVV10", "program": "our DFT code"}, "notes": ["A learned potential took the relaxation's first steps, and DFT finished it. No distortion of lower symmetry was looked for, except any that an order of spins or orbitals brings, so the crystal may be unstable against one.", "The values with spin–orbit coupling rest on a further run, with no atom moved. All the others leave it out. In our tests on ThN and ThTe, the coupling raised the formation energy by 0.01 eV per atom in our DFT code, but by 0.06 and 0.03 in VASP.", "The hull is built from a list of measured and predicted phases of these elements, in the same method. Most of those were relaxed by a learned potential and then loosely by DFT, which in a few left the potential's cell as it was.", "In our tests the cohesive energies of Th to Cm missed by up to 1 eV per atom.", "A label such as S1 counts that element's sites, in the structure's order.", "The formation energy is relative to bcc Rb, fcc Al, fcc Th and orthorhombic S₈.", "Our list of phases has no other structure of this formula, so none was compared.", "Thorium has no stable isotope, so this crystal is radioactive.", "The gap in r²SCAN+rVV10 is typically 20 to 30% too narrow, by our tests."], "structure": {"cell": {"a": 6.573, "b": 6.613, "c": 8.991, "beta": 108.72}, "sites": [["Rb", "2e", 0.2349, 0.25, 0.4396], ["Al", "2e", 0.7199, 0.25, 0.8239], ["Th", "2e", 0.2664, 0.25, 0.9459], ["S", "2e", 0.9197, 0.25, 0.6685], ["S", "2e", 0.9312, 0.25, 0.075], ["S", "4f", 0.4878, 0.5069, 0.7934]], "relaxed_in": "r²SCAN+rVV10", "before_relaxation": {"source": "a calculated one from the Alexandria database", "space_group": "P2_1/m", "cell": {"a": 6.634, "b": 6.701, "c": 9.219, "beta": 107.97}, "sites": [["Rb", "2e", 0.2276, 0.25, 0.4375], ["Al", "2e", 0.7268, 0.25, 0.8319], ["Th", "2e", 0.2691, 0.25, 0.9478], ["S", "2e", 0.9285, 0.25, 0.6791], ["S", "2e", 0.937, 0.25, 0.0753], ["S", "4f", 0.4944, 0.5051, 0.8009]]}}, "values": {"formation_energy_eV_per_atom": -1.828, "energy_above_hull_meV_per_atom": 51, "cohesive_energy_eV_per_atom": 5.15, "band_gap_eV": 2.64, "gap_is_direct": false, "least_direct_gap_eV": 2.85, "density_g_per_cm3": 4.24, "volume_Å3_per_atom": 26.44, "magnetic_order": "none", "formation_energy_with_spin_orbit_eV_per_atom": -1.827, "band_gap_with_spin_orbit_eV": 2.64, "least_direct_gap_with_spin_orbit_eV": 2.85, "dimensions_of_bonding": 3, "is_polar": false, "nearest_neighbours_Å": {"Al–S": 2.2, "Th–S": 2.79, "Rb–S": 3.25}, "neighbours": {"Rb": "8 S at 3.25 to 3.57 Å", "Al": "4 S (1 at 2.20 and 3 at 2.24 Å) [AlS₄ tetrahedron, angles 99 to 116°]", "Th": "8 S (6 at 2.79 to 2.87 and 2 at 3.54 Å) and 2 Al at 3.40 and 3.49 Å [1 more S at 4.15 Å]", "S1": "1 Al at 2.20 Å, 1 Th at 2.79 Å and 3 Rb (1 at 3.36 and 2 at 3.50 Å)", "S2": "1 Al at 2.24 Å, 3 Th (1 at 2.80 and 2 at 3.54 Å) and 1 Rb at 3.25 Å", "S3": "1 Al at 2.24 Å, 2 Th at 2.86 and 2.87 Å and 2 Rb at 3.52 and 3.57 Å"}, "shortest_distances_of_other_pairs_Å": {"Rb–Al": 3.88}, "lowest_mixture_of_other_formulas": [{"formula": "RbAlS2", "space_group": "C2/c", "share_of_atoms": 0.571, "formation_energy_eV_per_atom": -1.541, "structure_is_from": "Alexandria"}, {"formula": "ThS2", "space_group": "Pnma", "share_of_atoms": 0.429, "formation_energy_eV_per_atom": -2.329, "structure_is_from": "the Materials Project"}], "energy_above_that_mixture_meV_per_atom": 51}, "notes_on_the_results": {"notes": ["Through its 4 S, Al shares edges with 4 Th. Through its 8 S, Th shares edges with 4 Al and 4 Th, and corners with 2 Th. That count leaves out Rb.", "No moments survive from a start with parallel spins.", "The band gap is indirect, from Γ to the zone-boundary point k = (0.5, 0, 0). The least direct gap lies at a point near k = (0.3, 0, −0.08). Here k is in the reciprocal axes of the conventional cell."], "on_the_method": {"known_error": "On compounds with a large volume per atom in our tests, it missed measured formation enthalpies by 0.06 eV per atom and volumes by 1.7% on average. Its competing phases and elements may have used any of our builds. Put on one zero, their energies agreed within 0.13 meV per atom in nine of ten, but about one magnetic run in fifty ended in another state."}}, "run_times": {"relaxation_and_ground_state": ["The learned potential PET-MAD, first guess at the structure, which DFT may not use (14 atoms): 9 s on 4 vCPUs (AMD EPYC).", "Our DFT code, r²SCAN+rVV10 single point, 2 runs (14 atoms): 13 s (3×3×3 k-mesh) and 24 s (24 k-points, spin-polarised) on 4 vCPUs (Intel Xeon).", "Our DFT code, r²SCAN+rVV10 single point (14 atoms, 96 k-points): 11 s on 16 vCPUs (Intel Xeon).", "Our DFT code, r²SCAN+rVV10 relaxation (14 atoms, 24 k-points, 7 steps): 13 s on 16 vCPUs (Intel Xeon).", "Our DFT code, r²SCAN+rVV10 single point with band energies, 2 runs (14 atoms, 24 k-points): 13 s (bands at 32 k-points) and 17 s (bands at 75 k-points) on 16 vCPUs (Intel Xeon).", "Our DFT code, r²SCAN+rVV10+SOC single point with band energies (14 atoms, 3×3×3 k-mesh, bands at 14 k-points): 9 s on 16 vCPUs (AMD EPYC).", "Together these used 20 vCPU-minutes."]}}